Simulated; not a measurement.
{"formula": "Ca3PdAl3Ge2", "space_group": "P-62m", "property": "Bader charges", "method": {"name": "r²SCAN, with Bader's analysis of the density", "program": "our DFT code", "known_error": "In our tests on over 100 crystals, our DFT code's and VASP's mean charges of an element differed by 0.01 e in the median, and by about 0.3 e at most, in perchlorates, where our DFT code's match a calculation with all the electrons."}, "notes": ["A Bader charge is not an oxidation state: in a salt it's usually smaller, and in an alloy it also counts how the atoms share the space.", "Our own script averages the atoms' charges, and gives any maximum of the density on a bond between two like atoms of a non-metal or metalloid to those atoms.", "Electrons between the atoms, as in an electride, count as an atom's unless the density has a maximum there."], "structure": {"cell": {"a": 6.943, "c": 4.394}, "sites": [["Ca", "3f", 0.4245, 0, 0], ["Pd", "1a", 0, 0, 0], ["Al", "3g", 0.7683, 0, 0.5], ["Ge", "2d", "1/3", "2/3", 0.5]], "relaxed_in": "r²SCAN", "starting_structure": "a calculated one from the Open Quantum Materials Database"}, "values": {"mean_charges_e": {"Ca": 1.33, "Pd": -2.48, "Al": 0.86, "Ge": -2.06}, "mean_basin_volumes_Å3": {"Ca": 13.5, "Pd": 31.9, "Al": 14.8, "Ge": 33.4}}, "ground_state": {"method": "r²SCAN", "program": "our DFT code", "energy_above_hull_meV_per_atom": 1, "magnetic_order": "none"}, "run_times": {"this_property": ["Our DFT code, r²SCAN single point with Bader charges (9 atoms, 539 k-points): 28 s on 4 vCPUs (AMD EPYC)."]}}